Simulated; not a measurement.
{"material": "ZrO2 with Y on 6.25% of the cation sites and compensating vacancies on 1.56% of the O sites, as a (001) film at -2% biaxial strain", "wanted": "its permittivity, stiffness and piezoelectric constants", "series": ["Fluorite oxides with 2 Y on cation sites and 1 anion vacancy, in a cell of 32 formula units, as a (001) film at -2% strain: the host changes", "ZrO2 with 2 X on cation sites and 1 anion vacancy, in a cell of 32 formula units, as a (001) film at -2% strain: the element X changes", "ZrO2 with 2 Y on cation sites and 1 anion vacancy, in a cell of 32 formula units, as a (001) film: the strain changes", "ZrO2 with 2n Y on cation sites and n anion vacancies, in a cell of 32 formula units, as a (001) film at -2% strain: the number n changes"], "method": "Plane-wave PAW DFT in our DFT code, at 0 K, in a neutral periodic cell of 32 formula units, Zr30Y2O63, with a smooth cutoff centred at 570 eV (510 in HSE06). Structures were searched with the learned potential PET-MAD, and relaxed on the forces of r²SCAN+rVV10. The cations are in one fixed quasi-random arrangement. Vacancies and guest anions are on the lowest sites that a search of each stress-free phase found. The search for the tetragonal phase leans against forms in which Hf and Zr lose their eighth bond, so such a form can lie lower. The film is a bulk cell with no surfaces, whose plane is held at this strain from the same composition's stress-free polar phase (positive is tensile). It can stretch and shear out of that plane. The other phases are clamped to that plane, each in the lowest of the orientations that fit it best. One that wasn't found may last in an orientation that fits less well. Values in r²SCAN, PBEsol and LDA are each relaxed again in that functional, on its own lattice. Gaps are between the last filled and the first empty level on four k-points that include Γ, after a search for lower electronic states, and HSE06's are on the r²SCAN+rVV10 structures. Optical permittivities and Born charges are by perturbation theory, on k-points that our DFT code refines. The ions' harmonic response, the stiffness and the Berry phases are by finite differences on the k-point (¼, ¼, ¼).", "definitions": "Permittivities are relative and at fixed strain, stiffnesses are at fixed field, and piezoelectric constants are the proper ones. All are those of one domain, with no part from moving walls, hopping defects or a change of phase. Axes 1, 2 and 3 are x, y and z, which lie along or near each cell's a, b and c. In the polar phase a is the long axis, and c points along the polarisation as counted from the fluorite structure. The tetragonal phase has a cell like the fluorite's, and its fourfold axis is that of its largest shift, which is usually a. d33f is along the normal of the film, with the plane across it clamped. A mean is a third of the trace. Stiffnesses are the slopes of the stress in the strained state, and C13 is that of σ3. The effective polar frequency is that at which one vibration with all the Born charges' strength would give the ions' part of the permittivity. The shifts are means along axis 3, for a field or a strain along it, and linearity is tested only there. Coordinations are Hoppe's effective ones.", "known_errors": ["Mean errors of r²SCAN+rVV10 against measurements at room temperature, with marks that were set beforehand: monoclinic and polar fluorites' static permittivity, 17% on 4 values (mark 25%); bulk yttria-stabilised zirconia's static permittivity, 21% on 4 values (mark 20%) and 44% on 1 change with doping, which misses; doped tetragonal and cubic films' static permittivity, 41% on 6 values (mark 25%), which misses; yttria-stabilised zirconia's optical permittivity, 9% on 1 value (mark 10%).", "For HfO2 and its alloys alone, the sizes were off by these amounts: static permittivity −31 to +145% (8 values).", "For ZrO2 and its alloys alone, the sizes were off by these amounts: static permittivity −11 to +27% (6 values); optical permittivity +9% (1 value).", "Laboratories differ by up to about half on these permittivities. Stiffnesses, piezoelectric constants, strained films and uncompensated vacancies weren't checked against measurements.", "Against denser k-meshes, in one or two doped cells, the semilocal permittivities, stiffnesses and e33 moved by 0.2% at most, and the shears' e by under 2%, but the one k-point splits tetragonal HfO2's two equal principal values by up to 6%.", "In 16 polar cells VASP, along our DFT code's patterns of shifts, differed on average by 2.9% in the ions' part of ε33, 3.7% in e33 and 0.6% in C33.", "In 3 doped hafnias, the standard deviation between two or three quasi-random arrangements was 0 to 2% in the monoclinic phase's mean static permittivity, 1 to 5% in the polar one's, 18 to 39% in the tetragonal one's and 7 to 43% in e33.", "In 5 doped zirconias, the standard deviation between two or three quasi-random arrangements was 0 to 1% in the monoclinic phase's mean static permittivity, 1 to 10% in the polar one's, 2 to 7% in the tetragonal one's and 3 to 32% in e33."], "doubts": ["Some of these results are doubtful; see the notes after them."], "phases": {"polar orthorhombic (Pca2₁)": {"mean_static_permittivity": {"r²SCAN+rVV10": 23.9, "r²SCAN": 24.5, "PBEsol": 25.2, "LDA": 24.4}, "static_permittivity_normal_to_the_film": {"r²SCAN+rVV10": 28.0, "r²SCAN": 28.4, "PBEsol": 29.0, "LDA": 28.8}, "static_permittivity_11_22_33": {"r²SCAN+rVV10": [19.9, 23.9, 28.0], "r²SCAN": [20.3, 24.6, 28.4], "PBEsol": [21.0, 25.7, 29.0], "LDA": [19.9, 24.4, 28.8]}, "mean_optical_permittivity": {"r²SCAN+rVV10": 4.98, "r²SCAN": 4.96, "PBEsol": 5.43, "LDA": 5.41}, "e33_C_per_m2": {"r²SCAN+rVV10": -0.95, "r²SCAN": -0.68, "PBEsol": -0.82, "LDA": -1.14}, "e31_C_per_m2": {"r²SCAN+rVV10": -0.44, "r²SCAN": -0.55, "PBEsol": -0.31, "LDA": 0.05}, "e32_C_per_m2": {"r²SCAN+rVV10": -1.97, "r²SCAN": -1.85, "PBEsol": -1.83, "LDA": -1.94}, "e15_C_per_m2": {"r²SCAN+rVV10": 0.02, "r²SCAN": 0.0, "PBEsol": 0.03, "LDA": 0.11}, "e24_C_per_m2": {"r²SCAN+rVV10": 0.83, "r²SCAN": 0.84, "PBEsol": 0.89, "LDA": 0.93}, "d33f_pm_per_V": {"r²SCAN+rVV10": -2.39, "r²SCAN": -1.7, "PBEsol": -2.12, "LDA": -2.81}, "C11_C22_C33_GPa": {"r²SCAN+rVV10": [419, 379, 400], "r²SCAN": [408, 382, 403], "PBEsol": [404, 370, 390], "LDA": [428, 387, 409]}, "C23_C13_C12_GPa": {"r²SCAN+rVV10": [143, 137, 194], "r²SCAN": [144, 131, 187], "PBEsol": [143, 137, 191], "LDA": [151, 154, 210]}, "C44_C55_C66_GPa": {"r²SCAN+rVV10": [85, 86, 128], "r²SCAN": [83, 83, 124], "PBEsol": [78, 81, 121], "LDA": [82, 86, 127]}, "gap_eV": {"r²SCAN+rVV10": 3.74, "r²SCAN": 3.82, "PBEsol": 3.34, "LDA": 3.32, "HSE06": 4.85}, "lattice_constants_A": {"r²SCAN+rVV10": [5.175, 4.975, 5.182], "r²SCAN": [5.19, 4.986, 5.194], "PBEsol": [5.16, 4.964, 5.171], "LDA": [5.116, 4.931, 5.135]}, "what_explains_them_in_r²SCAN+rVV10": {"angles_deg": [89.7, 89.9, 90.0], "volume_per_cation_site_A3": 33.35, "density_g_per_cm3": 6.103, "by_element": {"Y": {"coordination": 6.4, "bond_A": 2.244, "bader_charge_e": 2.23, "mean_born_charge_e": 4.01, "shift_against_O_pm_per_MV_per_cm": 1.31, "shift_against_O_pm_per_percent_of_strain": -1.41}, "Zr": {"coordination": 6.7, "bond_A": 2.129, "bader_charge_e": 2.68, "mean_born_charge_e": 5.35, "shift_against_O_pm_per_MV_per_cm": 0.95, "shift_against_O_pm_per_percent_of_strain": -0.83}, "O": {"coordination": 3.4, "bond_A": 2.132, "bader_charge_e": -1.35, "mean_born_charge_e": -2.67}}, "mean_stress_in_the_plane_GPa": -9.4, "anions'_mean_polar_shift_A": 0.283, "vacancies'_and_guest_anions'_sites": [{"what": "anion vacancy", "bonded_sites": ["Y", "Zr", "Zr"], "nearest_dopant_A": 2.0}], "effective_polar_frequency_per_cm": 313, "ions'_part_of_the_permittivity_33": {"linear": 23.0, "between fields of ±1 MV/cm": 23.1}, "with_the_ions_clamped": {"e33_C_per_m2": 0.65, "C33_GPa": 435}, "ions'_part_of_e33_C_per_m2": {"linear": -1.6, "between strains of ±0.5%": -1.6}}}, "tetragonal (P4₂/nmc)": {"orientation": "It has its fourfold axis in the film's plane.", "mean_static_permittivity": {"r²SCAN+rVV10": 34.5, "r²SCAN": 37.5, "PBEsol": 36.9, "LDA": 32.4}, "static_permittivity_normal_to_the_film": {"r²SCAN+rVV10": 43.3, "r²SCAN": 48.6, "PBEsol": 45.8, "LDA": 37.7}, "static_permittivity's_principal_values": {"r²SCAN+rVV10": [20.8, 38.4, 44.2], "r²SCAN": [20.7, 42.0, 49.7], "PBEsol": [22.5, 41.4, 46.9], "LDA": [22.9, 35.6, 38.7]}, "mean_optical_permittivity": {"r²SCAN+rVV10": 5.04, "r²SCAN": 5.02, "PBEsol": 5.51, "LDA": 5.51}, "gap_eV": {"r²SCAN+rVV10": 4.46, "r²SCAN": 4.48, "PBEsol": 3.9, "LDA": 3.87, "HSE06": 5.59}, "lattice_constants_A": {"r²SCAN+rVV10": [5.175, 4.975, 5.139], "r²SCAN": [5.19, 4.986, 5.151], "PBEsol": [5.16, 4.964, 5.124], "LDA": [5.116, 4.931, 5.081]}, "share_of_Hf_and_Zr_with_eight_bonds_of_those_that_vacancies_allow": {"r²SCAN+rVV10": 0.99, "r²SCAN": 0.99, "PBEsol": 0.99, "LDA": 0.99}, "what_explains_them_in_r²SCAN+rVV10": {"angles_deg": [90.3, 90.0, 90.0], "volume_per_cation_site_A3": 33.07, "density_g_per_cm3": 6.154, "by_element": {"Y": {"coordination": 7.7, "bond_A": 2.302, "bader_charge_e": 2.26, "mean_born_charge_e": 4.0, "shift_against_O_pm_per_MV_per_cm": 1.22}, "Zr": {"coordination": 6.9, "bond_A": 2.15, "bader_charge_e": 2.69, "mean_born_charge_e": 5.44, "shift_against_O_pm_per_MV_per_cm": 1.43}, "O": {"coordination": 3.5, "bond_A": 2.159, "bader_charge_e": -1.35, "mean_born_charge_e": -2.72}}, "mean_stress_in_the_plane_GPa": -6.4, "anions'_mean_tetragonal_shift_along_a_b_c_A": [0.21, 0.0, 0.06], "vacancies'_and_guest_anions'_sites": [{"what": "anion vacancy", "bonded_sites": ["Zr", "Zr", "Zr", "Zr"], "nearest_dopant_A": 4.0}], "effective_polar_frequency_per_cm": 253, "ions'_part_of_the_permittivity_33": {"linear": 38.1, "between fields of ±1 MV/cm": 38.2}}}, "monoclinic (P2₁/c)": {"orientation": "It has its long axis (when stress-free) along the film's normal and its twofold axis in the film's plane.", "mean_static_permittivity": {"r²SCAN+rVV10": 18.4, "r²SCAN": 18.7, "PBEsol": 19.2, "LDA": 18.2}, "static_permittivity_normal_to_the_film": {"r²SCAN+rVV10": 16.0, "r²SCAN": 16.3, "PBEsol": 16.6, "LDA": 15.7}, "static_permittivity's_principal_values": {"r²SCAN+rVV10": [15.8, 19.2, 20.2], "r²SCAN": [16.0, 19.7, 20.5], "PBEsol": [16.4, 20.0, 21.1], "LDA": [15.6, 18.9, 20.1]}, "mean_optical_permittivity": {"r²SCAN+rVV10": 4.82, "r²SCAN": 4.78, "PBEsol": 5.23, "LDA": 5.23}, "gap_eV": {"r²SCAN+rVV10": 4.06, "r²SCAN": 4.12, "PBEsol": 3.62, "LDA": 3.57, "HSE06": 5.18}, "lattice_constants_A": {"r²SCAN+rVV10": [5.175, 4.975, 5.396], "r²SCAN": [5.19, 4.986, 5.43], "PBEsol": [5.16, 4.964, 5.402], "LDA": [5.116, 4.931, 5.352]}, "what_explains_them_in_r²SCAN+rVV10": {"angles_deg": [97.7, 90.1, 90.0], "volume_per_cation_site_A3": 34.42, "density_g_per_cm3": 5.914, "by_element": {"Y": {"coordination": 6.7, "bond_A": 2.247, "bader_charge_e": 2.23, "mean_born_charge_e": 3.94, "shift_against_O_pm_per_MV_per_cm": 0.45}, "Zr": {"coordination": 6.5, "bond_A": 2.119, "bader_charge_e": 2.67, "mean_born_charge_e": 5.27, "shift_against_O_pm_per_MV_per_cm": 0.46}, "O": {"coordination": 3.4, "bond_A": 2.124, "bader_charge_e": -1.34, "mean_born_charge_e": -2.64}}, "mean_stress_in_the_plane_GPa": -9.6, "vacancies'_and_guest_anions'_sites": [{"what": "anion vacancy", "bonded_sites": ["Zr", "Zr", "Zr"], "nearest_dopant_A": 3.5}], "effective_polar_frequency_per_cm": 365, "ions'_part_of_the_permittivity_33": {"linear": 11.4, "between fields of ±1 MV/cm": 11.4}}}}, "changes": {"from": "ZrO2 with Y on 6.25% of the cation sites and compensating vacancies on 1.56% of the O sites, as a (001) film at 0% biaxial strain", "the polar phase's static permittivity normal to the film": {"r²SCAN+rVV10": -0.2, "r²SCAN": -0.5, "PBEsol": 0.1, "LDA": 1.2, "methods_agree_on_the_sign": "no"}, "the polar phase's e33, in C/m²": {"r²SCAN+rVV10": 0.56, "r²SCAN": 0.62, "PBEsol": 0.57, "LDA": 0.49, "methods_agree_on_the_sign": "yes"}, "the polar phase's d33 with its plane clamped, in pm/V": {"r²SCAN+rVV10": 1.71, "r²SCAN": 1.8, "PBEsol": 1.77, "LDA": 1.59, "methods_agree_on_the_sign": "yes"}, "the tetragonal phase's static permittivity normal to the film, with its fourfold axis in the film's plane": {"r²SCAN+rVV10": -16.1, "r²SCAN": -21.7, "PBEsol": -18.5, "LDA": -12.5, "methods_agree_on_the_sign": "yes"}, "the monoclinic phase's static permittivity normal to the film, with its long axis (when stress-free) along the film's normal and its twofold axis in the film's plane": {"r²SCAN+rVV10": -0.4, "r²SCAN": -0.6, "PBEsol": -0.5, "LDA": -0.4, "methods_agree_on_the_sign": "yes"}}, "r²SCAN+rVV10_structure_of_the_polar_phase": {"cell_A": [[10.35, 0.0, 0.0], [0.0, 9.95, 0.0], [0.012, 0.059, 10.364]], "fractional_positions": {"Y": "0.9875 0.9952 0.9956; 0.7637 0.4886 0.7403", "Zr": "0.9843 0.9899 0.5021; 0.0173 0.7568 0.7507; 0.0184 0.7595 0.2501; 0.9834 0.4903 0.9997; 0.9861 0.4892 0.4970; 0.0151 0.2596 0.7504; 0.0175 0.2603 0.2505; 0.7636 0.9854 0.7470; 0.7683 0.9933 0.2536; 0.7405 0.7674 0.0169; 0.7351 0.7598 0.4972; 0.7669 0.4905 0.2514; 0.7349 0.2592 0.0027; 0.7351 0.2553 0.4980; 0.4850 0.9917 0.9961; 0.4834 0.9936 0.4964; 0.4978 0.7633 0.7406; 0.5140 0.7595 0.2483; 0.4866 0.4890 0.0041; 0.4872 0.4871 0.5037; 0.5167 0.2563 0.7524; 0.5162 0.2594 0.2507; 0.2597 0.9929 0.7498; 0.2655 0.9916 0.2478; 0.2346 0.7579 0.0003; 0.2322 0.7584 0.4981; 0.2685 0.4877 0.7516; 0.2679 0.4906 0.2526; 0.2328 0.2623 0.0047; 0.2341 0.2583 0.5006", "O": "0.8599 0.8471 0.8728; 0.8801 0.8470 0.6248; 0.8708 0.8531 0.3768; 0.8785 0.8514 0.1328; 0.9283 0.5948 0.8238; 0.8211 0.5881 0.5503; 0.9381 0.5857 0.3110; 0.8117 0.5869 0.0630; 0.8733 0.3442 0.8772; 0.8831 0.3504 0.6212; 0.8686 0.3531 0.3741; 0.8821 0.3572 0.1265; 0.9315 0.0837 0.7973; 0.8108 0.0805 0.5628; 0.9351 0.0900 0.3222; 0.8118 0.0939 0.0786; 0.6173 0.8608 0.8713; 0.6264 0.8911 0.6229; 0.6169 0.8936 0.3744; 0.6311 0.9017 0.1256; 0.5847 0.6443 0.5973; 0.6847 0.6629 0.3170; 0.5705 0.6600 0.0693; 0.6173 0.3929 0.8770; 0.6279 0.3819 0.6195; 0.6196 0.3967 0.3744; 0.6322 0.3950 0.1270; 0.6789 0.1478 0.8288; 0.5661 0.1544 0.5727; 0.6817 0.1604 0.3212; 0.5613 0.1623 0.0688; 0.3630 0.8555 0.8716; 0.3773 0.8570 0.6190; 0.3668 0.8535 0.3712; 0.3857 0.8548 0.1205; 0.4484 0.5893 0.8248; 0.3274 0.5959 0.5774; 0.4362 0.5912 0.3265; 0.3201 0.5907 0.0737; 0.3696 0.3534 0.8758; 0.3824 0.3527 0.6262; 0.3709 0.3545 0.3776; 0.3809 0.3537 0.1277; 0.4342 0.0831 0.8146; 0.3146 0.0895 0.5688; 0.4346 0.0889 0.3181; 0.3171 0.0872 0.0650; 0.1206 0.8878 0.8683; 0.1310 0.8949 0.6221; 0.1183 0.8964 0.3748; 0.1381 0.8899 0.1275; 0.1882 0.6556 0.8191; 0.0700 0.6570 0.5707; 0.1849 0.6590 0.3223; 0.0642 0.6626 0.0662; 0.1199 0.3968 0.8758; 0.1345 0.3959 0.6264; 0.1209 0.3954 0.3752; 0.1331 0.4040 0.1269; 0.1802 0.1582 0.8263; 0.0657 0.1616 0.5674; 0.1870 0.1615 0.3199; 0.0712 0.1708 0.0782"}}, "notes_on_the_results": {"doubts": ["The methods disagree widely on the polar phase's e33, in C/m²: from -1.14 to -0.68."]}, "run_times": ["one phase's search with PET-MAD, and its r²SCAN+rVV10 relaxations in our DFT code, 3 runs (95 atoms): 616 to 722 s each on 4 vCPUs (AMD EPYC).", "one phase's search with PET-MAD, and its r²SCAN+rVV10 relaxations in our DFT code, 3 runs (95 atoms): 904 to 1,061 s each on 8 vCPUs (AMD EPYC).", "one phase's r²SCAN+rVV10 relaxations in our DFT code as a clamped film, with starts and steps from PET-MAD, 3 runs (95 atoms): 229 to 556 s each on 8 vCPUs (AMD EPYC).", "r²SCAN+rVV10 relaxations and responses to fields and strains, for 3 phases, in our DFT code (95 atoms): 2,517 s on 16 vCPUs (AMD EPYC).", "the phases relaxed again in r²SCAN, in our DFT code, with steps from PET-MAD (95 atoms): 196 s on 8 vCPUs (AMD EPYC).", "r²SCAN relaxations and responses to fields and strains, for 3 phases, in our DFT code (95 atoms): 1,403 s on 16 vCPUs (AMD EPYC).", "the phases relaxed again in PBEsol, in our DFT code, with steps from PET-MAD (95 atoms): 242 s on 8 vCPUs (AMD EPYC).", "PBEsol relaxations and responses to fields and strains, for 3 phases, in our DFT code (95 atoms): 1,117 s on 16 vCPUs (AMD EPYC).", "the phases relaxed again in LDA, in our DFT code, with steps from PET-MAD (95 atoms): 151 s on 8 vCPUs (AMD EPYC).", "LDA relaxations and responses to fields and strains, for 3 phases, in our DFT code (95 atoms): 1,360 s on 16 vCPUs (Intel Xeon).", "HSE06 single points in our DFT code, with a search for lower electronic states (95 atoms): 28 s on one H200."]}